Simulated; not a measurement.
{"material": "amorphous Bi₅₂Al₃₂Zr₁₆ oxide", "family": "optical oxide films and glasses", "design": {"base": "Bi", "second": "Zr", "second_percent": 16, "third": "Al", "third_percent": 32, "fourth": null, "fourth_percent": 0}, "nominal_atomic_percent": {"Al": 12.4, "Bi": 20.16, "O": 61.24, "Zr": 6.2}, "method": "One cell of this glass, which learned potentials quenched from the melt and DFT then relaxed. One cell's values scatter about the glass's. Springs kept the hot anions from pairing. So fast a quench leaves more disorder than a real glass has, and the composition may really crystallise or unmix. VASP then calculated the cells in r²SCAN+rVV10 at one k-point, without spin. A cell counts as relaxed if no force is over 0.15 eV/Å. A learned potential proposes how the ions follow a strain or a field, and directions in which it slides are pinned. That can leave one cell's modulus a fifth too high. The moduli are Voigt's averages, an upper bound. Neighbours are counted within 1.32 times the cation's usual distance to its three nearest anions, and their means are over the cations. The mean bond length averages each kind of bond's median. The formation energy is from the elements' crystals and molecules, whose runs had their own cutoff and k-meshes, with no correction. The electrons' responses are plain r²SCAN's. ε∞ and the Born charges are from our DFT code, by perturbation theory on a 3×3×3 mesh, and the ions' part of κ from its r²SCAN+rVV10 forces at one k-point. For the charges and the ions' part, our DFT code first relaxed each cell's atoms and volume again, in r²SCAN+rVV10. ε∞, the other values and any relaxed structure shown are of the cells as VASP had relaxed them. The spectrum is VASP's, of independent electrons on a 2×2×2 mesh, with the empty bands raised by HSE06's shift. Tauc's line is fitted where α is 30,000 to 200,000 per cm, and no gap is given where it ends well below the cells' lowest transitions. The index is at 633 nm, from our DFT code's ε∞, with that spectrum's dispersion.", "check_against_measurements": {"summary": "Against measurements on dense films and bulk glasses of oxides and oxynitrides, this method's mean error, and its root-mean-square error in a change, were: density 1% low and 5% (45 cases); Young's modulus 18% low and 21% (29 cases); index 1% high and 3% (34 cases); dielectric constant κ 3% low and 37% (76 cases); Tauc gap 13% low and 23% (31 cases, and 1 with no value). Over amorphous materials of all sorts, they were 1% high and 2% for 50 bond lengths, and 1% high and 13% for 53 coordination numbers. No formation energy or thermal conductivity was compared. Those cases had ε∞, the Born charges and the forces from VASP, so the index and κ with our DFT code's haven't been compared with measurements.", "properties": {"density": {"bar": "met", "least_change_taken_as_resolved": "12%"}, "Young's modulus": {"bar": "missed, with an error in a change of 21% (23% among films), against a bar of 11% and 64% for predicting no change", "least_change_taken_as_resolved": "26%"}, "refractive index": {"bar": "missed, with an error in a change of 4.1% among films, against a bar of 3.5% and 19% for predicting no change", "least_change_taken_as_resolved": "7%"}, "dielectric constant κ": {"bar": "missed, with an error in a change of 37% (45% among films), against a bar of 15% and 90% for predicting no change", "least_change_taken_as_resolved": "57%"}, "Tauc gap": {"bar": "missed, with an error in a change of 23%, against a bar of 9% and 39% for predicting no change", "least_change_taken_as_resolved": "26%"}, "mean bond length": {"bar": "missed, with an error in a change of 2.7% among films, against a bar of 2% and 22% for predicting no change", "least_change_taken_as_resolved": "4%"}, "mean coordination number": {"bar": "missed, with an error in a change of 13% (15% among films), against a bar of 10% and 69% for predicting no change", "least_change_taken_as_resolved": "17%"}}}, "atoms_in_the_cell": {"Al": 12, "Bi": 20, "O": 60, "Zr": 6}, "density_g_per_cm3": 6.714, "youngs_modulus_gpa": 75.032, "mean_coordination": 5.158, "mean_bond_length_angstrom": 2.131, "formation_energy_ev_per_atom": -2.299, "static_dielectric_constant": 21.383, "refractive_index": 2.175, "tauc_gap_ev": 3.312, "bulk_modulus_gpa": 63.46, "shear_modulus_gpa": 28.793, "electronic_dielectric_constant": 4.466, "hse06_gap_between_levels_at_gamma_ev": 3.575, "failures": [], "structure_from_the_learned_potential": {"cubic_cell_side_angstrom": 11.505, "positions_angstrom": {"Al": [[10.13, 4.766, 6.8], [0.09, 9.057, 11.399], [1.352, 5.448, 6.689], [11.216, 6.501, 9.274], [8.524, 9.946, 0.617], [8.229, 6.422, 4.492], [7.644, 9.66, 3.885], [4.698, 0.048, 10.915], [0.117, 2.054, 5.229], [9.112, 4.161, 9.641], [0.89, 2.55, 1.947], [2.58, 11.426, 5.393]], "Bi": [[2.136, 6.02, 1.419], [5.714, 8.626, 0.894], [8.374, 5.378, 0.984], [2.195, 4.002, 9.6], [11.086, 5.031, 3.694], [5.505, 9.46, 6.005], [4.995, 6.196, 3.431], [2.082, 10.785, 1.814], [2.044, 7.854, 4.854], [6.782, 3.818, 7.064], [5.411, 0.357, 3.045], [2.584, 7.918, 10.16], [5.232, 0.822, 8.127], [4.237, 6.102, 7.118], [8.522, 0.565, 6.531], [10.75, 0.899, 10.676], [3.416, 3.118, 5.283], [9.647, 1.188, 2.575], [7.129, 2.132, 10.9], [7.925, 7.623, 9.518]], "O": [[2.508, 3.82, 0.159], [10.842, 8.283, 4.984], [3.115, 7.186, 3.026], [5.186, 3.441, 11.24], [0.292, 6.888, 2.616], [6.122, 6.552, 9.085], [3.761, 0.845, 9.614], [4.103, 11.126, 6.201], [2.324, 1.621, 1.633], [1.65, 8.382, 0.516], [7.57, 4.556, 10.491], [0.441, 9.936, 3.021], [3.07, 11.378, 3.697], [7.323, 9.221, 11.021], [4.353, 5.099, 5.117], [4.231, 7.769, 5.509], [1.45, 6.002, 9.925], [9.426, 9.995, 3.654], [3.934, 4.771, 2.221], [9.932, 7.272, 8.198], [2.621, 4.286, 6.97], [10.292, 0.846, 5.316], [7.589, 2.469, 5.632], [7.627, 8.629, 7.706], [2.253, 6.94, 7.075], [6.761, 6.642, 0.43], [11.065, 3.619, 5.797], [9.258, 2.487, 10.152], [7.489, 9.776, 2.044], [5.082, 2.526, 3.317], [6.276, 0.277, 10.152], [7.85, 8.099, 4.945], [9.106, 0.072, 0.256], [6.653, 2.467, 8.72], [4.843, 0.947, 0.963], [9.878, 10.132, 6.673], [9.168, 3.24, 2.988], [9.394, 6.021, 5.774], [11.504, 5.353, 7.769], [1.04, 4.251, 2.366], [0.449, 10.77, 0.082], [1.663, 1.415, 5.807], [4.309, 9.898, 11.316], [11.055, 2.051, 0.898], [4.837, 2.592, 6.735], [7.113, 5.094, 4.517], [3.987, 4.993, 9.264], [4.118, 6.87, 11.395], [9.009, 6.781, 2.939], [8.925, 4.127, 7.878], [6.846, 4.286, 1.87], [10.021, 8.882, 0.801], [10.176, 5.406, 10.211], [7.414, 1.291, 2.76], [1.167, 5.753, 4.977], [1.418, 10.167, 5.732], [5.803, 9.484, 3.937], [0.138, 8.177, 9.906], [7.399, 10.979, 5.189], [0.202, 2.008, 3.481]], "Zr": [[7.197, 3.215, 3.537], [3.996, 2.933, 1.273], [10.441, 8.334, 2.814], [5.474, 5.434, 10.638], [11.082, 10.329, 5.037], [9.288, 8.19, 6.609]]}}, "structure_relaxed_by_dft": {"cubic_cell_side_angstrom": 11.413, "positions_angstrom": {"Al": [[10.028, 4.759, 6.818], [0.117, 9.019, 11.291], [1.32, 5.201, 6.615], [11.171, 6.471, 9.235], [8.457, 9.86, 0.609], [8.226, 6.402, 4.522], [7.632, 9.583, 3.884], [4.584, 0.01, 10.787], [0.032, 2.091, 5.064], [9.011, 4.176, 9.623], [0.953, 2.854, 1.596], [2.624, 11.1, 5.316]], "Bi": [[2.069, 6.162, 1.395], [5.583, 8.543, 0.83], [8.316, 5.345, 1.085], [2.096, 3.93, 9.6], [10.931, 4.808, 3.614], [5.517, 9.241, 6.003], [4.953, 6.126, 3.444], [2.09, 10.858, 1.784], [1.925, 7.622, 4.761], [6.693, 3.825, 7.013], [5.43, 0.191, 3.083], [2.627, 7.948, 10.025], [5.238, 0.764, 8.039], [4.161, 5.935, 7.12], [8.477, 0.622, 6.41], [10.655, 0.868, 10.474], [3.419, 3.004, 5.189], [9.58, 1.195, 2.451], [7.058, 2.095, 10.855], [7.879, 7.557, 9.424]], "O": [[2.279, 3.47, 0.302], [10.865, 8.303, 4.964], [3.223, 7.301, 2.906], [5.073, 3.395, 11.271], [0.463, 7.073, 2.742], [6.077, 6.424, 8.96], [3.702, 0.867, 9.485], [4.088, 10.98, 6.242], [2.241, 1.672, 1.994], [1.677, 8.363, 0.504], [7.475, 4.501, 10.494], [0.429, 10.134, 2.997], [3.25, 11.121, 3.673], [7.27, 9.15, 10.911], [4.378, 4.875, 5.125], [4.321, 7.488, 5.454], [1.443, 5.959, 9.962], [9.406, 9.98, 3.744], [3.691, 4.646, 2.373], [9.915, 7.277, 8.151], [2.573, 4.046, 7.005], [10.066, 0.954, 4.962], [7.559, 2.503, 5.55], [7.644, 8.694, 7.644], [2.178, 6.733, 7.009], [6.708, 6.648, 0.429], [10.924, 3.507, 5.937], [9.179, 2.494, 10.075], [7.5, 9.72, 2.072], [5.05, 2.437, 3.378], [6.209, 0.242, 10.14], [7.84, 8.073, 4.971], [9.024, 0.092, 0.249], [6.578, 2.463, 8.69], [4.629, 0.769, 1.008], [9.945, 10.21, 6.638], [9.045, 3.337, 2.782], [9.399, 6.049, 5.789], [0.015, 5.276, 7.781], [0.485, 4.567, 1.761], [0.486, 10.725, 11.41], [1.239, 0.857, 5.448], [4.185, 9.717, 10.961], [11.053, 1.998, 0.773], [4.861, 2.475, 6.628], [7.129, 5.068, 4.568], [3.921, 4.881, 9.315], [4.156, 6.885, 11.296], [8.971, 6.778, 2.944], [8.773, 4.2, 7.874], [6.621, 4.407, 1.97], [9.978, 8.837, 0.794], [10.043, 5.454, 10.182], [7.41, 1.336, 2.621], [1.271, 5.375, 4.868], [1.584, 9.746, 5.658], [5.783, 9.319, 3.909], [0.21, 8.164, 9.788], [7.261, 10.913, 5.143], [0.257, 2.672, 3.423]], "Zr": [[7.121, 3.206, 3.521], [3.956, 2.844, 1.423], [10.377, 8.349, 2.853], [5.464, 5.361, 10.592], [11.183, 10.432, 5.024], [9.339, 8.238, 6.57]]}}, "run_times": ["r²SCAN response to a field in our DFT code, 8 runs (98 atoms): 28 to 33 s each on one H100.", "r²SCAN+rVV10 relaxation in our DFT code, 4 runs (98 atoms): 52 to 171 s each on 8 vCPUs (AMD EPYC, Intel Xeon).", "r²SCAN+rVV10 force constants in our DFT code, along moves proposed by the learned potential PET-MAD-S 1.6, 4 runs (98 atoms): 151 to 380 s each on 8 vCPUs (AMD EPYC, Intel Xeon)."]}